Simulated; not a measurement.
{"material": "amorphous Al₀.₈B₀.₂O₁.₅ on GaN", "family": "amorphous insulators on GaN and silicon carbide", "design": {"channel": "GaN", "host": "Al", "guest": "B", "share": 0.2, "nitrogen": 0}, "what": "one periodic stack of amorphous Al₀.₈B₀.₂O₁.₅ and GaN(0001), with two interfaces", "formula": "Al40Ga120B10H18N120O84", "method": "Quenched from the melt with the learned potential PET-MAD, and partly relaxed in r²SCAN with the channel's inner planes held. The barriers use this stack's line-up, HSE06 edges for the channel, and dielectric-dependent PBE0 edges for the vibrating glass. The channel is two mirrored halves, whose backs are capped with hydrogen and face each other across a gap.", "check_against_measurements": {"summary": "Barriers for holes were compared with 18 photoemission values from three groups, mostly of simple oxides on GaN. A change of insulator within one group's values was 0.63 eV off, against 1.03 eV for predicting no change, but among the metal oxides alone it was hardly better than predicting no change. Barriers for electrons failed the same check (1.6 eV off, no better than no change), and oxynitrides, the interface's own dipole and the other properties are unchecked.", "properties": {"barrier for holes": {"bar": "missed, with an error in a change of 0.63 eV, where 0.5 was allowed and predicting no change gives 1.03", "least_change_taken_as_resolved": "0.65 eV"}}, "failed": {"barrier for electrons": "an error in a change of 1.63 eV, against a bar of 0.50 and 1.60 for predicting no change"}}, "known_limit": "Against 12 measured cases on GaN and SiC, ten of this method's conduction edges were within about 0.8 eV, as often high as low. MgO's was about 3 eV too low, and that of an oxide of Al and Ti 1.5 eV too high. So a change in the barrier for electrons between insulators was no better than predicting none.", "caveats": ["By our own rule, a cell is partly crystallised if its cations' strongest Bragg peak is over half a perfect crystal's. Glassy ones have 0.15 to 0.4 of it, and some lie between.", "The hybrid's gaps of these glasses can miss those of real films by about 2 eV either way. Silica's is 9.9 eV against a measured 8.9 (Afanas'ev and Stesmans, 2000), and MgO's barriers on GaN are 2.3 eV for holes and 0.1 for electrons, against a measured 1.2 and 2.8 (Supardan and colleagues, 2019)."], "against_photoemission": "This very pair wasn't compared. In the check's Al₂O₃ on GaN, the insulator's conduction edge over the channel's valence edge is 0.13 eV above the median of 3 series of measurements (whose values span 0.8 eV), and the barrier for holes is within 0.1 eV of the median of 2 series of measurements (whose values span 0.8 eV). This design may miss by another amount.", "quench_ps": 13.8, "partly_crystallised": false, "strongest_bragg_peak_of_the_cations": 0.258, "barriers_ev": {"electrons": 3.241, "holes": 1.283}, "r2scan_gap_at_one_k_point_ev": 1.841, "largest_force_left_ev_angstrom": 0.074, "structure_from_learned_potential": {"lattice_angstrom": [[9.567, 5.524, 0.0], [-9.567, 5.524, 0.0], [0.0, 0.0, 44.834]], "sites_fractional": [["Ga", 0.0056, 0.5021, 0.6249], ["Ga", 0.1786, 0.8379, 0.6259], ["Ga", 0.006, 0.005, 0.6263], ["Ga", 0.1695, 0.3282, 0.6281], ["Ga", 0.331, 0.6585, 0.627], ["Ga", 0.3425, 0.1671, 0.6253], ["Ga", 0.51, 0.5086, 0.6273], ["Ga", 0.6733, 0.8323, 0.625], ["Ga", 0.508, 0.0028, 0.6258], ["Ga", 0.6775, 0.3364, 0.6263], ["Ga", 0.8394, 0.6677, 0.6228], ["Ga", 0.8394, 0.1643, 0.6242], ["N", 0.1722, 0.6687, 0.6109], ["N", 0.3422, 0.0011, 0.6105], ["N", 0.1739, 0.1671, 0.6118], ["N", 0.3362, 0.4945, 0.6126], ["N", 0.5013, 0.8294, 0.6136], ["N", 0.5099, 0.3399, 0.6133], ["N", 0.6718, 0.6674, 0.6099], ["N", 0.8389, 0.9988, 0.6101], ["N", 0.6726, 0.1679, 0.611], ["N", 0.8394, 0.5004, 0.6099], ["N", 0.0096, 0.8388, 0.6129], ["N", 0.0071, 0.3341, 0.6125], ["Ga", 0.1676, 0.6672, 0.5679], ["Ga", 0.3344, 0.0, 0.5676], ["Ga", 0.1676, 0.1671, 0.5683], ["Ga", 0.3335, 0.4988, 0.5687], ["Ga", 0.4996, 0.8325, 0.5688], ["Ga", 0.5018, 0.335, 0.5688], ["Ga", 0.6664, 0.6662, 0.5672], ["Ga", 0.834, 0.9995, 0.5674], ["Ga", 0.667, 0.1669, 0.5678], ["Ga", 0.8337, 0.4993, 0.5672], ["Ga", 0.002, 0.8349, 0.5683], ["Ga", 0.0016, 0.3337, 0.5683], ["N", 0.0, 0.5, 0.5536], ["N", 0.1667, 0.8333, 0.5536], ["N", 0.0, 0.0, 0.5536], ["N", 0.1667, 0.3333, 0.5536], ["N", 0.3333, 0.6667, 0.5536], ["N", 0.3333, 0.1667, 0.5536], ["N", 0.5, 0.5, 0.5536], ["N", 0.6667, 0.8333, 0.5536], ["N", 0.5, 0.0, 0.5536], ["N", 0.6667, 0.3333, 0.5536], ["N", 0.8333, 0.6667, 0.5536], ["N", 0.8333, 0.1667, 0.5536], ["Ga", 0.0, 0.5, 0.51], ["Ga", 0.1667, 0.8333, 0.51], ["Ga", 0.0, 0.0, 0.51], ["Ga", 0.1667, 0.3333, 0.51], ["Ga", 0.3333, 0.6667, 0.51], ["Ga", 0.3333, 0.1667, 0.51], ["Ga", 0.5, 0.5, 0.51], ["Ga", 0.6667, 0.8333, 0.51], ["Ga", 0.5, 0.0, 0.51], ["Ga", 0.6667, 0.3333, 0.51], ["Ga", 0.8333, 0.6667, 0.51], ["Ga", 0.8333, 0.1667, 0.51], ["N", 0.1667, 0.6667, 0.4957], ["N", 0.3333, 1.0, 0.4957], ["N", 0.1667, 0.1667, 0.4957], ["N", 0.3333, 0.5, 0.4957], ["N", 0.5, 0.8333, 0.4957], ["N", 0.5, 0.3333, 0.4957], ["N", 0.6667, 0.6667, 0.4957], ["N", 0.8333, 1.0, 0.4957], ["N", 0.6667, 0.1667, 0.4957], ["N", 0.8333, 0.5, 0.4957], ["N", 0.0, 0.8333, 0.4957], ["N", 1.0, 0.3333, 0.4957], ["Ga", 0.1667, 0.6667, 0.452], ["Ga", 0.3333, 1.0, 0.452], ["Ga", 0.1667, 0.1667, 0.452], ["Ga", 0.3333, 0.5, 0.452], ["Ga", 0.5, 0.8333, 0.452], ["Ga", 0.5, 0.3333, 0.452], ["Ga", 0.6667, 0.6667, 0.452], ["Ga", 0.8333, 1.0, 0.452], ["Ga", 0.6667, 0.1667, 0.452], ["Ga", 0.8333, 0.5, 0.452], ["Ga", 0.0, 0.8333, 0.452], ["Ga", 1.0, 0.3333, 0.452], ["N", 0.0, 0.5, 0.4377], ["N", 0.1667, 0.8333, 0.4377], ["N", 0.0, 0.0, 0.4377], ["N", 0.1667, 0.3333, 0.4377], ["N", 0.3333, 0.6667, 0.4377], ["N", 0.3333, 0.1667, 0.4377], ["N", 0.5, 0.5, 0.4377], ["N", 0.6667, 0.8333, 0.4377], ["N", 0.5, 0.0, 0.4377], ["N", 0.6667, 0.3333, 0.4377], ["N", 0.8333, 0.6667, 0.4377], ["N", 0.8333, 0.1667, 0.4377], ["Ga", 0.0, 0.5, 0.3941], ["Ga", 0.1667, 0.8333, 0.3941], ["Ga", 0.0, 0.0, 0.3941], ["Ga", 0.1667, 0.3333, 0.3941], ["Ga", 0.3333, 0.6667, 0.3941], ["Ga", 0.3333, 0.1667, 0.3941], ["Ga", 0.5, 0.5, 0.3941], ["Ga", 0.6667, 0.8333, 0.3941], ["Ga", 0.5, 0.0, 0.3941], ["Ga", 0.6667, 0.3333, 0.3941], ["Ga", 0.8333, 0.6667, 0.3941], ["Ga", 0.8333, 0.1667, 0.3941], ["N", 0.1667, 0.6667, 0.3798], ["N", 0.3333, 1.0, 0.3798], ["N", 0.1667, 0.1667, 0.3798], ["N", 0.3333, 0.5, 0.3798], ["N", 0.5, 0.8333, 0.3798], ["N", 0.5, 0.3333, 0.3798], ["N", 0.6667, 0.6667, 0.3798], ["N", 0.8333, 1.0, 0.3798], ["N", 0.6667, 0.1667, 0.3798], ["N", 0.8333, 0.5, 0.3798], ["N", 0.0, 0.8333, 0.3798], ["N", 1.0, 0.3333, 0.3798], ["H", 0.3333, 1.0, 0.3571], ["H", 0.1667, 0.1667, 0.3571], ["H", 0.3333, 0.5, 0.3571], ["H", 0.5, 0.8333, 0.3571], ["H", 0.6667, 0.6667, 0.3571], ["H", 0.6667, 0.1667, 0.3571], ["H", 0.8333, 0.5, 0.3571], ["H", 0.0, 0.8333, 0.3571], ["H", 1.0, 0.3333, 0.3571], ["Ga", 0.9963, 0.5018, 0.9982], ["Ga", 0.1666, 0.8373, 0.0013], ["Ga", 0.9984, 0.994, 0.0027], ["Ga", 0.1689, 0.336, 0.0011], ["Ga", 0.3397, 0.6695, 0.0003], ["Ga", 0.3348, 0.1678, 0.0025], ["Ga", 0.4979, 0.4974, 0.0016], ["Ga", 0.6676, 0.833, 0.0012], ["Ga", 0.4922, 0.9935, 0.9999], ["Ga", 0.666, 0.3306, 0.0038], ["Ga", 0.8316, 0.6629, 0.0009], ["Ga", 0.8402, 0.1639, 0.9969], ["N", 0.1687, 0.667, 0.0122], ["N", 0.3342, 0.0022, 0.016], ["N", 0.1646, 0.166, 0.0144], ["N", 0.3335, 0.5009, 0.0153], ["N", 0.503, 0.8336, 0.0152], ["N", 0.499, 0.3329, 0.0164], ["N", 0.6654, 0.6646, 0.0142], ["N", 0.8338, 0.9996, 0.0147], ["N", 0.6684, 0.1602, 0.0118], ["N", 0.8331, 0.4995, 0.0155], ["N", 0.9964, 0.8264, 0.0161], ["N", 0.9988, 0.3348, 0.0127], ["Ga", 0.1669, 0.6663, 0.0571], ["Ga", 0.3339, 0.0003, 0.0588], ["Ga", 0.1665, 0.1668, 0.0583], ["Ga", 0.3334, 0.5004, 0.0585], ["Ga", 0.5004, 0.8333, 0.0583], ["Ga", 0.4996, 0.3334, 0.0592], ["Ga", 0.6667, 0.6665, 0.0581], ["Ga", 0.8332, 0.0005, 0.0581], ["Ga", 0.6672, 0.1645, 0.0572], ["Ga", 0.8342, 0.5008, 0.0586], ["Ga", 0.9995, 0.832, 0.0589], ["Ga", 0.9991, 0.3335, 0.0571], ["N", 0.0, 0.5, 0.0722], ["N", 0.1667, 0.8333, 0.0722], ["N", 0.0, 0.0, 0.0722], ["N", 0.1667, 0.3333, 0.0722], ["N", 0.3333, 0.6667, 0.0722], ["N", 0.3333, 0.1667, 0.0722], ["N", 0.5, 0.5, 0.0722], ["N", 0.6667, 0.8333, 0.0722], ["N", 0.5, 0.0, 0.0722], ["N", 0.6667, 0.3333, 0.0722], ["N", 0.8333, 0.6667, 0.0722], ["N", 0.8333, 0.1667, 0.0722], ["Ga", 0.0, 0.5, 0.1159], ["Ga", 0.1667, 0.8333, 0.1159], ["Ga", 0.0, 0.0, 0.1159], ["Ga", 0.1667, 0.3333, 0.1159], ["Ga", 0.3333, 0.6667, 0.1159], ["Ga", 0.3333, 0.1667, 0.1159], ["Ga", 0.5, 0.5, 0.1159], ["Ga", 0.6667, 0.8333, 0.1159], ["Ga", 0.5, 0.0, 0.1159], ["Ga", 0.6667, 0.3333, 0.1159], ["Ga", 0.8333, 0.6667, 0.1159], ["Ga", 0.8333, 0.1667, 0.1159], ["N", 0.1667, 0.6667, 0.1301], ["N", 0.3333, 1.0, 0.1301], ["N", 0.1667, 0.1667, 0.1301], ["N", 0.3333, 0.5, 0.1301], ["N", 0.5, 0.8333, 0.1301], ["N", 0.5, 0.3333, 0.1301], ["N", 0.6667, 0.6667, 0.1301], ["N", 0.8333, 1.0, 0.1301], ["N", 0.6667, 0.1667, 0.1301], ["N", 0.8333, 0.5, 0.1301], ["N", 0.0, 0.8333, 0.1301], ["N", 1.0, 0.3333, 0.1301], ["Ga", 0.1667, 0.6667, 0.1738], ["Ga", 0.3333, 1.0, 0.1738], ["Ga", 0.1667, 0.1667, 0.1738], ["Ga", 0.3333, 0.5, 0.1738], ["Ga", 0.5, 0.8333, 0.1738], ["Ga", 0.5, 0.3333, 0.1738], ["Ga", 0.6667, 0.6667, 0.1738], ["Ga", 0.8333, 1.0, 0.1738], ["Ga", 0.6667, 0.1667, 0.1738], ["Ga", 0.8333, 0.5, 0.1738], ["Ga", 0.0, 0.8333, 0.1738], ["Ga", 1.0, 0.3333, 0.1738], ["N", 0.0, 0.5, 0.1881], ["N", 0.1667, 0.8333, 0.1881], ["N", 0.0, 0.0, 0.1881], ["N", 0.1667, 0.3333, 0.1881], ["N", 0.3333, 0.6667, 0.1881], ["N", 0.3333, 0.1667, 0.1881], ["N", 0.5, 0.5, 0.1881], ["N", 0.6667, 0.8333, 0.1881], ["N", 0.5, 0.0, 0.1881], ["N", 0.6667, 0.3333, 0.1881], ["N", 0.8333, 0.6667, 0.1881], ["N", 0.8333, 0.1667, 0.1881], ["Ga", 0.0, 0.5, 0.2317], ["Ga", 0.1667, 0.8333, 0.2317], ["Ga", 0.0, 0.0, 0.2317], ["Ga", 0.1667, 0.3333, 0.2317], ["Ga", 0.3333, 0.6667, 0.2317], ["Ga", 0.3333, 0.1667, 0.2317], ["Ga", 0.5, 0.5, 0.2317], ["Ga", 0.6667, 0.8333, 0.2317], ["Ga", 0.5, 0.0, 0.2317], ["Ga", 0.6667, 0.3333, 0.2317], ["Ga", 0.8333, 0.6667, 0.2317], ["Ga", 0.8333, 0.1667, 0.2317], ["N", 0.1667, 0.6667, 0.246], ["N", 0.3333, 1.0, 0.246], ["N", 0.1667, 0.1667, 0.246], ["N", 0.3333, 0.5, 0.246], ["N", 0.5, 0.8333, 0.246], ["N", 0.5, 0.3333, 0.246], ["N", 0.6667, 0.6667, 0.246], ["N", 0.8333, 1.0, 0.246], ["N", 0.6667, 0.1667, 0.246], ["N", 0.8333, 0.5, 0.246], ["N", 0.0, 0.8333, 0.246], ["N", 1.0, 0.3333, 0.246], ["H", 0.3333, 1.0, 0.2687], ["H", 0.1667, 0.1667, 0.2687], ["H", 0.3333, 0.5, 0.2687], ["H", 0.5, 0.8333, 0.2687], ["H", 0.6667, 0.6667, 0.2687], ["H", 0.6667, 0.1667, 0.2687], ["H", 0.8333, 0.5, 0.2687], ["H", 0.0, 0.8333, 0.2687], ["H", 1.0, 0.3333, 0.2687], ["O", 0.124, 0.4678, 0.8062], ["O", 0.4329, 0.1139, 0.7151], ["O", 0.6051, 0.4165, 0.9155], ["O", 0.1785, 0.1266, 0.7058], ["O", 0.4888, 0.453, 0.8521], ["O", 0.7194, 0.5345, 0.7092], ["Al", 0.3428, 0.4937, 0.6863], ["O", 0.8099, 0.6598, 0.9574], ["O", 0.8144, 0.6634, 0.8642], ["O", 0.1772, 0.304, 0.6709], ["Al", 0.8006, 0.0352, 0.9242], ["O", 0.9896, 0.7911, 0.814], ["O", 0.5859, 0.7345, 0.8072], ["O", 0.7261, 0.3395, 0.6667], ["Al", 0.0309, 0.2943, 0.874], ["Al", 0.9696, 0.4178, 0.7824], ["Al", 0.6671, 0.5327, 0.8466], ["O", 0.8299, 0.2628, 0.8052], ["Al", 0.018, 0.5225, 0.9212], ["O", 0.7866, 0.7785, 0.7784], ["O", 0.6824, 0.8397, 0.959], ["O", 0.3386, 0.1823, 0.9607], ["Al", 0.8684, 0.6472, 0.7928], ["O", 0.9909, 0.1544, 0.7125], ["O", 0.8874, 0.1544, 0.9559], ["Al", 0.134, 0.5426, 0.8419], ["O", 0.5737, 0.5505, 0.7455], ["Al", 0.5071, 0.8356, 0.9405], ["O", 0.9203, 0.154, 0.8986], ["O", 0.7949, 0.0127, 0.8227], ["O", 0.2592, 0.6977, 0.7565], ["O", 0.1204, 0.1421, 0.9206], ["Al", 0.1755, 0.0413, 0.9432], ["O", 0.8191, 0.6431, 0.663], ["O", 0.9299, 0.694, 0.7545], ["O", 0.9645, 0.3931, 0.8564], ["O", 0.9009, 0.5148, 0.8062], ["B", 0.279, 0.7929, 0.7799], ["O", 0.1632, 0.0555, 0.8223], ["O", 0.2681, 0.0062, 0.9151], ["O", 0.9924, 0.9605, 0.9623], ["Al", 0.7759, 0.4926, 0.9412], ["Al", 0.112, 0.1462, 0.7408], ["O", 0.0174, 0.6527, 0.7089], ["O", 0.5329, 0.0307, 0.6677], ["Al", 0.3445, 0.505, 0.9432], ["O", 0.3355, 0.5729, 0.722], ["O", 0.2241, 0.8775, 0.7789], ["Al", 0.8506, 0.5209, 0.6834], ["B", 0.6318, 0.4772, 0.7343], ["Al", 0.8583, 0.1744, 0.7328], ["O", 0.6304, 0.9693, 0.9174], ["O", 0.5953, 0.1677, 0.8944], ["O", 0.3047, 0.6497, 0.8646], ["O", 0.8552, 0.9115, 0.9119], ["Al", 0.1196, 0.9376, 0.7933], ["Al", 0.6762, 0.3423, 0.8904], ["O", 0.5947, 0.9425, 0.8574], ["O", 0.8219, 0.1341, 0.6646], ["O", 0.0068, 0.5361, 0.665], ["O", 0.8184, 0.8304, 0.7115], ["B", 0.3011, 0.5371, 0.8798], ["Al", 0.6287, 0.9522, 0.7465], ["Al", 0.8291, 0.3751, 0.8321], ["Al", 0.4359, 0.6997, 0.7869], ["Al", 0.4938, 0.3302, 0.9455], ["Al", 0.8839, 0.142, 0.7932], ["O", 0.5173, 0.562, 0.668], ["O", 0.6982, 0.3858, 0.8519], ["Al", 0.8243, 0.9803, 0.6864], ["O", 0.1731, 0.8846, 0.9624], ["O", 0.9735, 0.279, 0.7619], ["O", 0.3868, 0.3787, 0.7088], ["O", 0.3495, 0.9417, 0.8669], ["O", 0.3349, 0.7925, 0.7082], ["Al", 0.5889, 0.1966, 0.7387], ["O", 0.224, 0.8395, 0.6664], ["O", 0.6075, 0.3566, 0.7476], ["O", 0.387, 0.6674, 0.9596], ["O", 0.0997, 0.6824, 0.8554], ["O", 0.1443, 0.7003, 0.9153], ["Al", 0.8873, 0.8333, 0.7464], ["Al", 0.3755, 0.9628, 0.6889], ["Al", 0.1688, 0.6709, 0.6845], ["O", 0.9506, 0.5094, 0.9588], ["O", 0.2042, 0.4211, 0.8652], ["O", 0.7532, 0.2485, 0.7183], ["Al", 0.8336, 0.8244, 0.9455], ["O", 0.4355, 0.9253, 0.9618], ["Al", 0.3603, 0.2138, 0.6985], ["O", 0.6486, 0.3526, 0.9641], ["O", 0.9756, 0.5085, 0.7505], ["O", 0.1869, 0.3649, 0.9598], ["O", 0.046, 0.9835, 0.7601], ["Al", 0.7007, 0.1705, 0.6817], ["O", 0.073, 0.924, 0.8749], ["O", 0.3594, 0.1432, 0.6643], ["O", 0.0684, 0.3989, 0.9134], ["O", 0.71, 0.0106, 0.7108], ["O", 0.6955, 0.5897, 0.8085], ["O", 0.8447, 0.4587, 0.9084], ["B", 0.3745, 0.3244, 0.8493], ["B", 0.3548, 0.7143, 0.7329], ["Al", 0.252, 0.7644, 0.8798], ["O", 0.0595, 0.1527, 0.8573], ["Al", 0.0063, 0.0352, 0.8886], ["O", 0.0588, 0.1929, 0.8051], ["Al", 0.266, 0.038, 0.8747], ["O", 0.2738, 0.5955, 0.6664], ["O", 0.0011, 0.0468, 0.6672], ["Al", 0.0503, 0.2531, 0.9337], ["B", 0.0951, 0.1641, 0.6859], ["O", 0.5727, 0.0617, 0.7599], ["O", 0.3517, 0.7816, 0.8036], ["B", 0.9817, 0.6195, 0.7383], ["O", 0.7131, 0.8293, 0.6645], ["Al", 0.521, 0.9926, 0.8873], ["Al", 0.9876, 0.7614, 0.8532], ["B", 0.6869, 0.9696, 0.8382], ["Al", 0.387, 0.4632, 0.7451], ["O", 0.4962, 0.7786, 0.7493], ["Al", 0.2125, 0.3659, 0.7947], ["O", 0.3922, 0.8355, 0.9101], ["O", 0.3623, 0.5206, 0.7816], ["B", 0.133, 0.162, 0.8283], ["O", 0.2746, 0.3012, 0.8268], ["O", 0.2385, 0.2935, 0.7593], ["O", 0.3497, 0.2168, 0.868], ["O", 0.3666, 0.5427, 0.9056], ["Al", 0.2771, 0.8672, 0.9345], ["O", 0.4681, 0.4672, 0.9601], ["Al", 0.7047, 0.6786, 0.6854], ["B", 0.6791, 0.7017, 0.7972], ["O", 0.8007, 0.0304, 0.7618]]}, "structure_after_r2scan": {"lattice_angstrom": [[9.567, 5.524, 0.0], [-9.567, 5.524, 0.0], [0.0, 0.0, 44.834]], "sites_fractional": [["Ga", 0.0018, 0.5018, 0.6246], ["Ga", 0.1748, 0.8373, 0.6261], ["Ga", 0.0016, 0.0042, 0.6248], ["Ga", 0.1666, 0.3286, 0.6259], ["Ga", 0.3277, 0.6583, 0.6271], ["Ga", 0.3402, 0.1719, 0.624], ["Ga", 0.5066, 0.5085, 0.6273], ["Ga", 0.671, 0.8332, 0.6259], ["Ga", 0.502, 0.0017, 0.6263], ["Ga", 0.6738, 0.3363, 0.6261], ["Ga", 0.8355, 0.667, 0.6228], ["Ga", 0.834, 0.1615, 0.6261], ["N", 0.1695, 0.6688, 0.6109], ["N", 0.338, 0.0022, 0.6109], ["N", 0.1698, 0.1669, 0.6104], ["N", 0.3338, 0.4959, 0.6121], ["N", 0.4984, 0.8298, 0.614], ["N", 0.5098, 0.3428, 0.6122], ["N", 0.669, 0.6686, 0.6101], ["N", 0.8345, 0.9992, 0.6102], ["N", 0.6687, 0.1666, 0.6116], ["N", 0.8363, 0.5002, 0.6098], ["N", 0.0063, 0.8375, 0.6128], ["N", 0.001, 0.3319, 0.6127], ["Ga", 0.1674, 0.6672, 0.5679], ["Ga", 0.334, 0.0, 0.5679], ["Ga", 0.167, 0.1669, 0.5676], ["Ga", 0.3337, 0.4993, 0.5684], ["Ga", 0.4995, 0.8327, 0.5691], ["Ga", 0.5024, 0.3359, 0.5685], ["Ga", 0.6661, 0.6666, 0.5675], ["Ga", 0.8332, 0.9998, 0.5675], ["Ga", 0.6669, 0.1668, 0.5682], ["Ga", 0.8332, 0.4993, 0.5673], ["Ga", 0.0015, 0.8345, 0.5683], ["Ga", 1.0, 0.3328, 0.5685], ["N", 0.0, 0.5, 0.5536], ["N", 0.1667, 0.8333, 0.5536], ["N", 0.0, 0.0, 0.5536], ["N", 0.1667, 0.3333, 0.5536], ["N", 0.3333, 0.6667, 0.5536], ["N", 0.3333, 0.1667, 0.5536], ["N", 0.5, 0.5, 0.5536], ["N", 0.6667, 0.8333, 0.5536], ["N", 0.5, 0.0, 0.5536], ["N", 0.6667, 0.3333, 0.5536], ["N", 0.8333, 0.6667, 0.5536], ["N", 0.8333, 0.1667, 0.5536], ["Ga", 0.0, 0.5, 0.51], ["Ga", 0.1667, 0.8333, 0.51], ["Ga", 0.0, 0.0, 0.51], ["Ga", 0.1667, 0.3333, 0.51], ["Ga", 0.3333, 0.6667, 0.51], ["Ga", 0.3333, 0.1667, 0.51], ["Ga", 0.5, 0.5, 0.51], ["Ga", 0.6667, 0.8333, 0.51], ["Ga", 0.5, 0.0, 0.51], ["Ga", 0.6667, 0.3333, 0.51], ["Ga", 0.8333, 0.6667, 0.51], ["Ga", 0.8333, 0.1667, 0.51], ["N", 0.1667, 0.6667, 0.4957], ["N", 0.3333, 1.0, 0.4957], ["N", 0.1667, 0.1667, 0.4957], ["N", 0.3333, 0.5, 0.4957], ["N", 0.5, 0.8333, 0.4957], ["N", 0.5, 0.3333, 0.4957], ["N", 0.6667, 0.6667, 0.4957], ["N", 0.8333, 1.0, 0.4957], ["N", 0.6667, 0.1667, 0.4957], ["N", 0.8333, 0.5, 0.4957], ["N", 0.0, 0.8333, 0.4957], ["N", 1.0, 0.3333, 0.4957], ["Ga", 0.1667, 0.6667, 0.452], ["Ga", 0.3333, 1.0, 0.452], ["Ga", 0.1667, 0.1667, 0.452], ["Ga", 0.3333, 0.5, 0.452], ["Ga", 0.5, 0.8333, 0.452], ["Ga", 0.5, 0.3333, 0.452], ["Ga", 0.6667, 0.6667, 0.452], ["Ga", 0.8333, 1.0, 0.452], ["Ga", 0.6667, 0.1667, 0.452], ["Ga", 0.8333, 0.5, 0.452], ["Ga", 0.0, 0.8333, 0.452], ["Ga", 1.0, 0.3333, 0.452], ["N", 0.0, 0.5, 0.4377], ["N", 0.1667, 0.8333, 0.4377], ["N", 0.0, 0.0, 0.4377], ["N", 0.1667, 0.3333, 0.4377], ["N", 0.3333, 0.6667, 0.4377], ["N", 0.3333, 0.1667, 0.4377], ["N", 0.5, 0.5, 0.4377], ["N", 0.6667, 0.8333, 0.4377], ["N", 0.5, 0.0, 0.4377], ["N", 0.6667, 0.3333, 0.4377], ["N", 0.8333, 0.6667, 0.4377], ["N", 0.8333, 0.1667, 0.4377], ["Ga", 0.0, 0.5, 0.3941], ["Ga", 0.1667, 0.8333, 0.3941], ["Ga", 0.0, 0.0, 0.3941], ["Ga", 0.1667, 0.3333, 0.3941], ["Ga", 0.3333, 0.6667, 0.3941], ["Ga", 0.3333, 0.1667, 0.3941], ["Ga", 0.5, 0.5, 0.3941], ["Ga", 0.6667, 0.8333, 0.3941], ["Ga", 0.5, 0.0, 0.3941], ["Ga", 0.6667, 0.3333, 0.3941], ["Ga", 0.8333, 0.6667, 0.3941], ["Ga", 0.8333, 0.1667, 0.3941], ["N", 0.1667, 0.6667, 0.3798], ["N", 0.3333, 1.0, 0.3798], ["N", 0.1667, 0.1667, 0.3798], ["N", 0.3333, 0.5, 0.3798], ["N", 0.5, 0.8333, 0.3798], ["N", 0.5, 0.3333, 0.3798], ["N", 0.6667, 0.6667, 0.3798], ["N", 0.8333, 1.0, 0.3798], ["N", 0.6667, 0.1667, 0.3798], ["N", 0.8333, 0.5, 0.3798], ["N", 0.0, 0.8333, 0.3798], ["N", 1.0, 0.3333, 0.3798], ["H", 0.3333, 1.0, 0.3571], ["H", 0.1667, 0.1667, 0.3571], ["H", 0.3333, 0.5, 0.3571], ["H", 0.5, 0.8333, 0.3571], ["H", 0.6667, 0.6667, 0.3571], ["H", 0.6667, 0.1667, 0.3571], ["H", 0.8333, 0.5, 0.3571], ["H", 0.0, 0.8333, 0.3571], ["H", 1.0, 0.3333, 0.3571], ["Ga", 0.9929, 0.5028, 0.9977], ["Ga", 0.1643, 0.8383, 0.0007], ["Ga", 0.9954, 0.9941, 0.0019], ["Ga", 0.1672, 0.3371, 0.0005], ["Ga", 0.3366, 0.6702, 0.0005], ["Ga", 0.3321, 0.1681, 0.0021], ["Ga", 0.4957, 0.4985, 0.0011], ["Ga", 0.6636, 0.8332, 0.0005], ["Ga", 0.4897, 0.9937, 0.999], ["Ga", 0.6635, 0.3316, 0.0033], ["Ga", 0.8293, 0.6643, 0.9997], ["Ga", 0.838, 0.165, 0.9964], ["N", 0.1656, 0.6679, 0.0122], ["N", 0.3325, 0.0029, 0.0157], ["N", 0.1619, 0.1662, 0.0141], ["N", 0.3318, 0.5016, 0.0153], ["N", 0.5005, 0.8348, 0.0152], ["N", 0.4965, 0.3337, 0.0162], ["N", 0.6635, 0.6656, 0.0139], ["N", 0.8312, 0.0001, 0.0143], ["N", 0.6663, 0.1613, 0.0115], ["N", 0.8301, 0.5009, 0.0153], ["N", 0.994, 0.827, 0.0156], ["N", 0.997, 0.336, 0.0124], ["Ga", 0.1663, 0.6665, 0.0569], ["Ga", 0.3338, 0.0004, 0.0584], ["Ga", 0.166, 0.1668, 0.058], ["Ga", 0.3333, 0.5003, 0.0583], ["Ga", 0.5003, 0.8337, 0.0582], ["Ga", 0.4992, 0.3336, 0.0589], ["Ga", 0.6666, 0.6666, 0.0577], ["Ga", 0.8328, 0.0005, 0.0577], ["Ga", 0.6668, 0.1645, 0.0568], ["Ga", 0.8339, 0.5012, 0.0582], ["Ga", 0.999, 0.8319, 0.0584], ["Ga", 0.9989, 0.3337, 0.0568], ["N", 0.0, 0.5, 0.0722], ["N", 0.1667, 0.8333, 0.0722], ["N", 0.0, 0.0, 0.0722], ["N", 0.1667, 0.3333, 0.0722], ["N", 0.3333, 0.6667, 0.0722], ["N", 0.3333, 0.1667, 0.0722], ["N", 0.5, 0.5, 0.0722], ["N", 0.6667, 0.8333, 0.0722], ["N", 0.5, 0.0, 0.0722], ["N", 0.6667, 0.3333, 0.0722], ["N", 0.8333, 0.6667, 0.0722], ["N", 0.8333, 0.1667, 0.0722], ["Ga", 0.0, 0.5, 0.1159], ["Ga", 0.1667, 0.8333, 0.1159], ["Ga", 0.0, 0.0, 0.1159], ["Ga", 0.1667, 0.3333, 0.1159], ["Ga", 0.3333, 0.6667, 0.1159], ["Ga", 0.3333, 0.1667, 0.1159], ["Ga", 0.5, 0.5, 0.1159], ["Ga", 0.6667, 0.8333, 0.1159], ["Ga", 0.5, 0.0, 0.1159], ["Ga", 0.6667, 0.3333, 0.1159], ["Ga", 0.8333, 0.6667, 0.1159], ["Ga", 0.8333, 0.1667, 0.1159], ["N", 0.1667, 0.6667, 0.1301], ["N", 0.3333, 1.0, 0.1301], ["N", 0.1667, 0.1667, 0.1301], ["N", 0.3333, 0.5, 0.1301], ["N", 0.5, 0.8333, 0.1301], ["N", 0.5, 0.3333, 0.1301], ["N", 0.6667, 0.6667, 0.1301], ["N", 0.8333, 1.0, 0.1301], ["N", 0.6667, 0.1667, 0.1301], ["N", 0.8333, 0.5, 0.1301], ["N", 0.0, 0.8333, 0.1301], ["N", 1.0, 0.3333, 0.1301], ["Ga", 0.1667, 0.6667, 0.1738], ["Ga", 0.3333, 1.0, 0.1738], ["Ga", 0.1667, 0.1667, 0.1738], ["Ga", 0.3333, 0.5, 0.1738], ["Ga", 0.5, 0.8333, 0.1738], ["Ga", 0.5, 0.3333, 0.1738], ["Ga", 0.6667, 0.6667, 0.1738], ["Ga", 0.8333, 1.0, 0.1738], ["Ga", 0.6667, 0.1667, 0.1738], ["Ga", 0.8333, 0.5, 0.1738], ["Ga", 0.0, 0.8333, 0.1738], ["Ga", 1.0, 0.3333, 0.1738], ["N", 0.0, 0.5, 0.1881], ["N", 0.1667, 0.8333, 0.1881], ["N", 0.0, 0.0, 0.1881], ["N", 0.1667, 0.3333, 0.1881], ["N", 0.3333, 0.6667, 0.1881], ["N", 0.3333, 0.1667, 0.1881], ["N", 0.5, 0.5, 0.1881], ["N", 0.6667, 0.8333, 0.1881], ["N", 0.5, 0.0, 0.1881], ["N", 0.6667, 0.3333, 0.1881], ["N", 0.8333, 0.6667, 0.1881], ["N", 0.8333, 0.1667, 0.1881], ["Ga", 0.0, 0.5, 0.2317], ["Ga", 0.1667, 0.8333, 0.2317], ["Ga", 0.0, 0.0, 0.2317], ["Ga", 0.1667, 0.3333, 0.2317], ["Ga", 0.3333, 0.6667, 0.2317], ["Ga", 0.3333, 0.1667, 0.2317], ["Ga", 0.5, 0.5, 0.2317], ["Ga", 0.6667, 0.8333, 0.2317], ["Ga", 0.5, 0.0, 0.2317], ["Ga", 0.6667, 0.3333, 0.2317], ["Ga", 0.8333, 0.6667, 0.2317], ["Ga", 0.8333, 0.1667, 0.2317], ["N", 0.1667, 0.6667, 0.246], ["N", 0.3333, 1.0, 0.246], ["N", 0.1667, 0.1667, 0.246], ["N", 0.3333, 0.5, 0.246], ["N", 0.5, 0.8333, 0.246], ["N", 0.5, 0.3333, 0.246], ["N", 0.6667, 0.6667, 0.246], ["N", 0.8333, 1.0, 0.246], ["N", 0.6667, 0.1667, 0.246], ["N", 0.8333, 0.5, 0.246], ["N", 0.0, 0.8333, 0.246], ["N", 1.0, 0.3333, 0.246], ["H", 0.3333, 1.0, 0.2687], ["H", 0.1667, 0.1667, 0.2687], ["H", 0.3333, 0.5, 0.2687], ["H", 0.5, 0.8333, 0.2687], ["H", 0.6667, 0.6667, 0.2687], ["H", 0.6667, 0.1667, 0.2687], ["H", 0.8333, 0.5, 0.2687], ["H", 0.0, 0.8333, 0.2687], ["H", 1.0, 0.3333, 0.2687], ["O", 0.1082, 0.4513, 0.804], ["O", 0.4015, 0.0953, 0.7138], ["O", 0.5954, 0.4099, 0.9146], ["O", 0.1635, 0.1314, 0.7045], ["O", 0.4816, 0.452, 0.8502], ["O", 0.7071, 0.5278, 0.7088], ["Al", 0.3401, 0.4995, 0.6868], ["O", 0.8036, 0.6627, 0.9562], ["O", 0.804, 0.671, 0.8639], ["O", 0.1713, 0.3009, 0.668], ["Al", 0.7963, 0.0463, 0.9226], ["O", 0.9697, 0.7951, 0.8142], ["O", 0.5736, 0.7279, 0.8087], ["O", 0.7201, 0.3368, 0.6668], ["Al", 0.044, 0.3081, 0.8734], ["Al", 0.9519, 0.4022, 0.782], ["Al", 0.66, 0.5347, 0.8466], ["O", 0.8179, 0.2607, 0.8078], ["Al", 0.0127, 0.5283, 0.9211], ["O", 0.7659, 0.7786, 0.7766], ["O", 0.6734, 0.8379, 0.9585], ["O", 0.3343, 0.185, 0.9605], ["Al", 0.8649, 0.6422, 0.7944], ["O", 0.9374, 0.1096, 0.7176], ["O", 0.882, 0.1589, 0.9552], ["Al", 0.1335, 0.5754, 0.8336], ["O", 0.5579, 0.5476, 0.7436], ["Al", 0.5006, 0.833, 0.9391], ["O", 0.9228, 0.1688, 0.8984], ["O", 0.7879, 0.0069, 0.8271], ["O", 0.2137, 0.6751, 0.7563], ["O", 0.1156, 0.1451, 0.9208], ["Al", 0.172, 0.0445, 0.9426], ["O", 0.8107, 0.6381, 0.6628], ["O", 0.9175, 0.6845, 0.7557], ["O", 0.9855, 0.4124, 0.8555], ["O", 0.9157, 0.5231, 0.8079], ["B", 0.2345, 0.7579, 0.7814], ["O", 0.1592, 0.054, 0.8227], ["O", 0.267, 0.0114, 0.9146], ["O", 0.9866, 0.9599, 0.9616], ["Al", 0.77, 0.494, 0.9407], ["Al", 0.0828, 0.136, 0.7397], ["O", 0.9999, 0.6353, 0.71], ["O", 0.5153, 0.0277, 0.6682], ["Al", 0.3417, 0.5116, 0.9428], ["O", 0.3137, 0.5638, 0.7231], ["O", 0.2007, 0.8572, 0.7829], ["Al", 0.8407, 0.5163, 0.6838], ["B", 0.6098, 0.4692, 0.7323], ["Al", 0.8188, 0.1462, 0.7367], ["O", 0.6244, 0.9671, 0.9157], ["O", 0.6011, 0.1658, 0.8899], ["O", 0.2706, 0.6243, 0.8646], ["O", 0.8494, 0.9201, 0.9113], ["Al", 0.106, 0.936, 0.7938], ["Al", 0.6706, 0.3404, 0.8897], ["O", 0.568, 0.913, 0.8568], ["O", 0.8026, 0.1227, 0.6665], ["O", 0.9989, 0.5348, 0.6645], ["O", 0.8119, 0.8197, 0.7116], ["B", 0.2976, 0.5335, 0.8823], ["Al", 0.5891, 0.9344, 0.7499], ["Al", 0.8371, 0.3824, 0.8345], ["Al", 0.4147, 0.6776, 0.7913], ["Al", 0.4877, 0.3324, 0.9453], ["Al", 0.8651, 0.1328, 0.7963], ["O", 0.5118, 0.5645, 0.6678], ["O", 0.7029, 0.3961, 0.852], ["Al", 0.81, 0.9744, 0.6911], ["O", 0.1718, 0.889, 0.962], ["O", 0.9473, 0.2596, 0.7626], ["O", 0.3713, 0.3788, 0.7084], ["O", 0.3413, 0.9389, 0.8661], ["O", 0.3153, 0.7794, 0.7102], ["Al", 0.5541, 0.1778, 0.7386], ["O", 0.2156, 0.8345, 0.667], ["O", 0.5631, 0.3368, 0.7427], ["O", 0.3789, 0.6703, 0.9602], ["O", 0.0939, 0.6986, 0.8536], ["O", 0.1344, 0.706, 0.9145], ["Al", 0.8767, 0.8228, 0.7468], ["Al", 0.3631, 0.9436, 0.6915], ["Al", 0.1555, 0.6631, 0.685], ["O", 0.9446, 0.5144, 0.9587], ["O", 0.2262, 0.3983, 0.8751], ["O", 0.7191, 0.2233, 0.7198], ["Al", 0.826, 0.8288, 0.9445], ["O", 0.4359, 0.9303, 0.9605], ["Al", 0.3497, 0.2148, 0.6993], ["O", 0.6434, 0.3555, 0.9638], ["O", 0.9259, 0.4773, 0.7504], ["O", 0.1857, 0.3673, 0.9595], ["O", 0.0357, 0.9752, 0.7594], ["Al", 0.6837, 0.1666, 0.6821], ["O", 0.067, 0.9299, 0.8755], ["O", 0.3576, 0.1794, 0.663], ["O", 0.0704, 0.4118, 0.9148], ["O", 0.6728, 0.9785, 0.7142], ["O", 0.6911, 0.589, 0.8077], ["O", 0.8385, 0.459, 0.9081], ["B", 0.3636, 0.3246, 0.8491], ["B", 0.3236, 0.6955, 0.7356], ["Al", 0.2401, 0.7598, 0.8794], ["O", 0.0505, 0.1529, 0.8567], ["Al", 0.0029, 0.0426, 0.8888], ["O", 0.0432, 0.1776, 0.8044], ["Al", 0.2609, 0.0388, 0.874], ["O", 0.2679, 0.5953, 0.6664], ["O", 0.0004, 0.0498, 0.6651], ["Al", 0.0479, 0.26, 0.9332], ["B", 0.1095, 0.1632, 0.6791], ["O", 0.5219, 0.0392, 0.76], ["O", 0.2871, 0.7184, 0.8068], ["B", 0.9562, 0.5998, 0.7392], ["O", 0.7124, 0.8308, 0.6652], ["Al", 0.5123, 0.9874, 0.8859], ["Al", 0.9778, 0.771, 0.8536], ["B", 0.6729, 0.9507, 0.8404], ["Al", 0.3694, 0.4536, 0.7452], ["O", 0.4552, 0.7613, 0.7546], ["Al", 0.1941, 0.3512, 0.7939], ["O", 0.3834, 0.834, 0.9092], ["O", 0.3503, 0.5053, 0.7823], ["B", 0.1227, 0.1573, 0.8284], ["O", 0.2607, 0.2986, 0.8266], ["O", 0.2157, 0.2844, 0.7574], ["O", 0.3445, 0.2161, 0.8671], ["O", 0.3821, 0.5783, 0.907], ["Al", 0.2738, 0.8712, 0.9338], ["O", 0.4654, 0.4715, 0.9596], ["Al", 0.699, 0.6765, 0.6856], ["B", 0.6701, 0.7002, 0.797], ["O", 0.7522, 0.0205, 0.768]]}, "definitions": "The barrier for holes is the channel's valence edge less the insulator's, and that for electrons is the insulator's conduction edge less the channel's. By our own rule, the glass's valence edge passes over one filled level for every 20 anions, which in oxides usually puts it 0.2 to 0.7 eV under the highest, and with nitrogen can put it further. Its conduction edge passes over up to as many empty levels that are spread over fewer than ten atoms.", "run_times": ["r²SCAN and HSE06 on the channel's crystal (4 atoms): 11 s on 16 vCPUs (Intel Xeon).", "melt, quench and vibrations of the glass with PET-MAD, 6 runs (125 atoms): 2,218 to 2,417 s each on 4 vCPUs (AMD EPYC).", "r²SCAN relaxation of the glass in the DFT code, 6 runs (125 atoms): 104 to 280 s each on 16 vCPUs (AMD EPYC).", "levels of the glass in the DFT code, once with HSE06 and twice with dielectric-dependent PBE0, 6 runs (125 atoms): 142 to 406 s each on 16 vCPUs (AMD EPYC, Intel Xeon).", "melt and quench of the insulator on the channel with PET-MAD, 10 runs (302 atoms): 842 to 2,410 s each on 16 vCPUs (AMD EPYC, Intel Xeon).", "r²SCAN relaxation of the stack in the DFT code, 10 runs (392 atoms): 344 to 1,268 s each on 16 vCPUs (AMD EPYC, Intel Xeon)."]}